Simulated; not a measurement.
{"formula": "NaBaSbS3", "space_group": "P2_1/c", "property": "large polarons", "method": {"name": "r²SCAN+rVV10, by Fröhlich's model and Feynman's solution of it, from the band masses, the Born charges and the vibrations at Γ, with the response to a field in r²SCAN", "program": "dft", "known_error": "In our tests on six simple semiconductors and halides, the electrons' coupling lay within 20% of the value that follows from measurements in five (listed by Devreese, arXiv:cond-mat/0004497) and was half of it in CuCl (whose measured phonon we took from memory), and holes, edges of d or f bands and compounds of Pb, Bi or Po weren't tested."}, "notes": ["Spin–orbit coupling is left out. Where an edge is made of the levels of Sb, other than s levels, it can change that carrier's mass severalfold, and the other values change with the mass.", "Masses are in electron masses, at the polar phonons' energy from each band edge, and α is the Fröhlich coupling. The model leaves out short-range forces, which can trap a carrier whatever its α.", "Here k is in the reciprocal vectors of the cell that is given.", "The remaining notes are on the crystal's structure and ground state.", "The gap in r²SCAN+rVV10 is typically 20 to 30% too narrow, by our tests."], "structure": {"cell": {"a": 6.059, "b": 14.215, "c": 7.785, "beta": 105.29}, "sites": [["Na", "4e", 0.2471, 0.2098, 0.0674], ["Ba", "4e", 0.3319, 0.5816, 0.7266], ["Sb", "4e", 0.127, 0.5976, 0.1656], ["S", "4e", 0.1946, 0.0421, 0.8581], ["S", "4e", 0.2414, 0.7175, 0.3924], ["S", "4e", 0.2866, 0.1199, 0.3901]], "relaxed_in": "r²SCAN+rVV10", "starting_structure": "a measured one from the Crystallography Open Database"}, "values": {"electron_frohlich_coupling": 2.13, "electron_polaron_binding_meV": 60, "electron_polaron_mass_m_e": null, "hole_frohlich_coupling": 2.4, "hole_polaron_binding_meV": 68, "hole_polaron_mass_m_e": 1.9, "mean_longitudinal_polar_phonon_meV": 27}, "ground_state": {"method": "r²SCAN+rVV10", "program": "dft", "energy_above_hull_meV_per_atom": 0, "magnetic_order": "none"}, "notes_on_the_results": {"notes": ["ε∞ is 5.15 and ε₀ is 10.4, and 1/ε∞ − 1/ε₀, as a mean over directions, is 0.0974. The longitudinal polar modes that screen most lie between 12 and 43 meV. One mean stands for them only roughly.", "Electrons, at the zone-boundary point k = (0.5, 0, 0): the conductivity mass is 0.53, and α uses ⟨√m⟩² = 0.90. Summed over the polar modes, α is 2.13, and with a mean phonon of 27 meV the length √(ħ/2mω) is 12.4 Å. The polaron is bound by 60.2 meV, and its mass is 1.2. With the band's anisotropy, the coupling adds to the polaron's mass, to first order, as α = 3.93 would in a round band. By direction and band, the masses run from about 0.18 to 11 or more, so one mass stands for them only roughly. The band is no ellipsoid, and by a rough estimate its warping could change the polaron's mass by over a fifth. So the polaron's mass counts as no value.", "Holes, at the zone-boundary point k = (0.5, 0, 0): the conductivity mass is 1.1, and α uses ⟨√m⟩² = 1.1. Summed over the polar modes, α is 2.40, and with a mean phonon of 27 meV the length √(ħ/2mω) is 11.0 Å. The polaron is bound by 68.1 meV, and its mass is 1.9. With the band's anisotropy, the coupling adds to the polaron's mass, to first order, as α = 2.74 would in a round band. By direction and band, the masses run from about 0.57 to 2.1 or more, so one mass stands for them only roughly.", "Each band within 0.12 eV of an edge is calculated out to 0.4 Å⁻¹ from it, and interpolated smoothly between the calculated directions. The conductivity mass is from the carriers' mean squared speed in those bands, by Boltzmann's weights. Their kT is set to two fifths of the phonons' energy, so that a parabolic band's current would be carried at that energy.", "For the coupling and the range of masses, a band is taken as a parabola in each direction, which understates α and the polaron's mass where it flattens further out. Where it doesn't reach the phonons' energy, the parabola is fitted where it comes nearest to that, and is rough. In the coupling, a split-off band counts by its Boltzmann factor at 300 K, or is left out if it's over 0.04 eV away and flat in some direction. A polaron's mass is the conductivity mass times the factor that Feynman's whole solution gives for the ellipsoid that best fits its band."]}, "run_times": {"this_property": ["r²SCAN+rVV10 finite-difference Γ-point phonons with their ground state (24 atoms, 24 k-points): 6.7 min on 16 vCPUs (Intel Xeon).", "r²SCAN DFPT permittivity and Born charges with their ground state (24 atoms, 24 k-points, 90-point k-mesh for the density and further k-points of its own for the field's response): 4.9 min on 16 vCPUs (Intel Xeon).", "r²SCAN+rVV10 single point with band energies, 3 runs (24 atoms, 20 k-points): from 13 s (bands at 15 k-points) to 91 s (bands at 105 k-points) on 16 vCPUs (Intel Xeon), summing to 2.0 min.", "r²SCAN+rVV10 single point with band energies (24 atoms, 20 k-points, bands at 169 k-points): 30 s on 16 vCPUs (Intel Xeon).", "Together these used 3.8 vCPU-hours."]}}